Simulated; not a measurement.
{"formula": "Hf0.5V0.5N", "space_group": "Fm-3m", "property": "random alloy", "of": {"alloy": "Hf1-xVxN", "x": 0.5}, "method": {"name": "r²SCAN on a special quasirandom cell of 64 atoms, at 0 K and without the entropy of mixing", "program": "The DFT code, and icet 4.0 for the arrangement", "known_error": "We have no test on such alloys, and in our tests on six alloys of two metals, the mixing energy missed the measured or fitted one by 17 meV per atom on average, and by 48 in Cu–Au."}, "notes": ["The cell's spins were started in the antiferromagnetic order that was found for VN. No other start was tried, so a lower state may exist, and a real alloy's spins may be disordered. The mixing energy is taken from each end member's own lowest state, which for HfN has no moments.", "In our tests on metals, r²SCAN made strong magnets' moments 14% too large on average, and gave moments to many that have no magnetic order, which can also shift a mixing energy.", "Without a U, r²SCAN's gap in a compound with moments on an open d shell can be several times too narrow, or missing.", "The distances are means over each shared site's 6 nearest atoms.", "The formation energy is relative to bcc V, hcp Hf and N₂ molecules.", "Our list of phases has no other structure of this formula, so none was compared."], "caution": "Some of these results are doubtful; see the notes after them.", "values": {"mixing_energy_meV_per_atom": -46.3, "interaction_parameter_eV_per_shared_site": -0.37, "formation_energy_eV_per_atom": -1.597, "net_spin_moment_μB_per_atom": null, "mean_sizes_of_spin_moments_in_atomic_spheres_μB": {"V": 1.58}, "density_g_per_cm3": 10.04, "volume_Å3_per_atom": 10.64, "volume_above_vegards_law_percent": 4.4, "mean_nearest_neighbour_distances_Å": {"Hf–N": 2.21, "V–N": 2.2}}, "structure": {"cell": {"a": 4.399}, "sites": [[{"Hf": 0.5, "V": 0.5}, "4a", 0, 0, 0], ["N", "4b", 0.5, 0.5, 0.5]], "relaxed_in": "r²SCAN", "starting_structure": "one between the relaxed HfN and VN, both begun in the structure of HfN, which is a measured one from the Crystallography Open Database"}, "ground_state": {"method": "r²SCAN", "program": "dft", "energy_above_hull_meV_per_atom": 39}, "notes_on_the_results": {"notes": ["By a learned potential, VN would distort in this structure and gain 23 meV per atom. Its energy and volume leave that out, while the alloy's cell was free to distort, so the mixing energy may be too low, and the departure from Vegard's law may be the distortion's.", "Among measured and predicted phases the hull is of HfN (P6_3/mmc) and VN (P-6m2), and lies 85 meV per atom below the end members in this structure, from which the mixing energy is taken.", "The mixing energy takes the end members on the cell's own k-points, and would be −46.9 meV per atom with them on their usual meshes. In our tests on small cells of metals, the k-points left errors of up to 4 meV per atom in the mixing energy.", "The structure is the supercell's average, in HfN's symmetry, and the atoms lie up to 0.18 Å from its sites. A learned potential took the relaxation's first steps, and DFT finished it.", "The HfN on the hull lies 39 meV per atom below a measured form, which is in space group Fm-3m (COD 1539063).", "The cell's net moment of 0.03 μB per atom doesn't count as a value, since it may depend on this one arrangement, and on how its spins were started."]}, "run_times": {"this_property": ["r²SCAN single point, 16 runs: from 1 s (2 atoms, 8×8×8 k-mesh, spin-polarised) to 53 s (2 atoms, 4,800 k-points) on 4 vCPUs, summing to 2.4 min.", "r²SCAN single point, 4 runs (spin-polarised): from 11 s to 54 s (both of those: 8 atoms, 3,456 k-points) on 16 vCPUs (AMD EPYC), summing to 1.8 min.", "r²SCAN single point (64 atoms, 150 k-points, spin-polarised): 17 min on 32 vCPUs (AMD EPYC).", "r²SCAN relaxation, 8 runs: from 10 s (2 atoms, 16×16×16 k-mesh, 4 steps) to 27 s (2 atoms, 23×23×23 k-mesh, spin-polarised, 5 steps) on 4 vCPUs, summing to 2.8 min.", "r²SCAN relaxation, 6 runs (spin-polarised): from 12 s (8 atoms, 600 k-points, 6 steps) to 48 min (64 atoms, 72 k-points, 6 steps) on 16 vCPUs, summing to 51 min.", "r²SCAN single point with band energies (2 atoms, 12×12×12 k-mesh, bands at 298 k-points): 5 s on 4 vCPUs (Intel Xeon).", "r²SCAN single point with band energies (4 atoms, 6,912 k-points, bands at 499 k-points, spin-polarised): 17 s on 16 vCPUs (Intel Xeon).", "r²SCAN single point with density of states (2 atoms, 18×18×18 k-mesh): 4 s on 4 vCPUs (Intel Xeon).", "r²SCAN+SOC single point with density of states (2 atoms, 18×18×18 k-mesh): 47 s on 4 vCPUs (Intel Xeon).", "The learned potential PET-OMat, first guess at the structure, which DFT may not use (2 atoms): 11 s on 4 vCPUs (Intel Xeon).", "r²SCAN relaxation, with its SCF unconverged (2 atoms, 17×17×17 k-mesh, spin-polarised, 4 steps): 34 s on 4 vCPUs (Intel Xeon).", "The learned potential PET-OMat, relaxations of the shaken end members, with the choice of their supercell (64 atoms): 28 s on 4 vCPUs (Intel Xeon).", "icet and the learned potential PET-OMat, search for a special quasirandom structure, and its relaxation to start DFT from (64 atoms): 21 s on 4 vCPUs (Intel Xeon).", "r²SCAN relaxation, unconverged (64 atoms, 72 k-points, spin-polarised, 6 steps): 3.8 h on 16 vCPUs (Intel Xeon).", "Together these used 85 vCPU-hours.", "Of these, the runs added for a random alloy's supercell used 85 vCPU-hours.", "Its runs, timed or not, include those on its pure end members."]}}